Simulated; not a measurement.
{"subject": "Diffusion of one Mo adatom on one layer of pseudomorphic Nb on W(110)", "series": ["Adatoms on one layer of pseudomorphic Nb on W(110), in which the adatom changes", "Mo adatoms on W(110), with a pseudomorphic cap beneath them, in which the cap changes"], "substrate": "The cell has Nb₁₆W₄₈ and one adatom, in 10.95 × 10.95 Å at 109°, and is 22.2 Å high. It was cut from the bcc crystal (a = 3.162 Å in r²SCAN+rVV10), with close-packed rows along x, and its lowest 32 atoms are held. The added element's arrangement is a chosen model, begun on the sites that continue the metal's own stacking, and wasn't compared with others, such as mixed, clustered or misfitted ones. The clean slab was relaxed in each semilocal method, also from one random shake, which found nothing lower by over 0.02 eV. No other reconstruction was tried, whatever the real face does.", "method": {"r²SCAN+rVV10": "Plane-wave PAW in the DFT code, with a cutoff of 450 eV (the middle of a smooth one), 3 × 3 k-points centred on Γ, Gaussian smearing of 0.15 eV extrapolated to zero, and a dipole correction. Spin is collinear, with a free moment. Each site and saddle is converged to 0.03 eV/Å on DFT's own forces, and each saddle's DFT curvature along its path is negative or nearly zero, unless a doubt says otherwise. Forces had an SCF tolerance of 1e-6 eV an atom, which is looser than the default. Each energy had the default, and the program's search for lower electronic states.", "PBEsol": "Converged in the same way at its own lattice constant (-0.2%), with a cutoff of 420 eV. Its points began at r²SCAN+rVV10's, and it had no search of its own for other sites or paths.", "RPBE": "Converged in the same way at its own lattice constant (+1.1%), with a cutoff of 420 eV. Its points began at r²SCAN+rVV10's, and it had no search of its own for other sites or paths.", "search": "The learned potential PET-MAD-S v1.6.0 and then PET-OMAD-S v1.0.0, corrected to this case's 12 r²SCAN+rVV10 points, proposed the structures. From 6 unlike places it found 1 site and traced 2 paths between sites, and 2 exchanges with one surface atom, of which DFT followed the lowest if it came within about 0.6 eV of the hops. Every energy here is DFT's, but which sites a saddle joins, and the stability of each point in other directions, rest on that corrected potential. An exchange that DFT didn't follow can still end far below the adatom's lowest site.", "left_out": "The energies have no zero-point or thermal part, and no spin–orbit coupling. The cell is neutral, and the surface has no defects but those named."}, "known_errors": ["No measurement on a strained, capped, alloyed or partly covered metal was compared. Against 87 measured barriers on flat faces, mostly of metals, r²SCAN+rVV10's median error is 26% (0.08 eV), more often too high than too low, which misses our mark of 20%. Between cases that share an adatom or a substrate and differ by over 0.1 eV, it has the right order in 169 of 186 pairs, with a mean error of 47% of the mean difference. The measurements have errors too, and those of different laboratories sometimes differ severalfold. On the 67 that all three have, the median errors are 25% in r²SCAN+rVV10, 26% in PBEsol and 19% in RPBE.", "Against 26 measured adsorption energies of metal atoms, nearly all on metals, r²SCAN+rVV10's median error is 26% (0.53 eV; always guessing the measured median gives 15%), and it binds too strongly in 21. That misses our mark of 10%.", "A harder search from other starts, begun on another potential, was made for 24 random cases of this sort. It changed none of 31 barriers by over 0.03 eV, and 2 more had a value in only one of the searches. Rearranged structures are only met by chance, and it met one over 0.1 eV below the usual search's lowest in 1 of those cases. In one its lowest site was 1.6 eV (20%) higher.", "In 15 random cases on flat metals, two more layers with a finer k-mesh and more vacuum changed barriers by a mean of 0.01 eV (2% of their mean size) and at most 0.03 eV, and adsorption energies by a mean of 0.04 eV (1% or less of their mean size) and at most 0.14 eV. In 1 case the larger cell gave no barrier. In one more the two cells' lowest sites were unlike structures, 2.8 eV apart.", "In 11 random cases on flat metals, a wider cell changed barriers by a mean of 0.01 eV (3% of their mean size) and at most 0.07 eV, and adsorption energies by a mean of 0.04 eV (1% of their mean size) and at most 0.11 eV. In one more the two cells' lowest sites were unlike structures, 1.1 eV apart."], "meanings": "An adsorption energy is from the clean slab and the free atom, and is negative where the atom binds. A barrier for hopping is the highest saddle on the lowest route that was found from the adatom's lowest site to a copy of it, less that site's energy. A structure counts as rearranged, and not as a site, if an atom of the slab has left its place, or if the adatom lies over 2 Å below where it would touch the slab from above (by covalent radii).", "energies_eV": {"barrier for hopping, in the easiest direction": {"r²SCAN+rVV10": 0.31, "PBEsol": 0.373, "RPBE": 0.341}, "adsorption energy": {"r²SCAN+rVV10": -3.921, "PBEsol": -5.015, "RPBE": -3.906}}, "agreement_between_methods": ["The barrier for hopping spans 0.063 eV among these 3 methods, or 18% of their mean size.", "The adsorption energy spans 1.109 eV among these 3 methods, or 26% of their mean size.", "They agree on the sign of each energy that more than one of them gives."], "rates_per_second": {"about": "At 25, 100, 250 and 400 °C, for crossing one copy of that saddle from the site that its barrier counts from, by transition-state theory with no tunnelling or recrossing. Every method takes r²SCAN+rVV10's prefactors, which treat the adatom alone, on a held slab, as a quantum harmonic oscillator. The prefactors haven't been checked against measurements, and an error of 0.1 eV in a barrier changes a rate 49-fold at 25 °C and 5.6-fold at 400 °C.", "hopping, in the easiest direction": {"prefactor": "2.0e12, 1.9e12, 1.9e12, 1.9e12 (from vibrations of 1.4, 3.6 and 6.2 THz at the site, and 3.1 and 5.1 THz across the saddle)", "r²SCAN+rVV10": "1.1e7, 1.3e8, 2.0e9, 9.2e9", "PBEsol": "9.7e5, 1.8e7, 4.9e8, 3.1e9", "RPBE": "3.4e6, 4.8e7, 1.0e9, 5.4e9", "fastest_over_slowest": "12, 7.1, 4, 3"}}, "routes_in_r²SCAN+rVV10": {"barrier for hopping, in the easiest direction": "Routes of this height span the whole plane. On the corrected potential one of them has 1 move, of 2.7 Å, and advances by (2.7, 0.0) Å."}, "sites_and_saddles_in_r²SCAN+rVV10": {"lowest site": {"place": "a long bridge (the lattice's own site)", "nearest_neighbours_A": "2 Nb at 2.46, 2 Nb at 2.84", "height_over_the_clean_slab's_outermost_atom_A": 1.83, "most_displaced_atom_of_the_slab": "Nb, by 0.09 Å", "adatom's_Bader_charge_e": -0.47, "adatom's_Hirshfeld_moment_muB": 0.0, "change_in_the_work_function_eV": -0.28, "atoms_around_the_adatom_A": "Mo 0.00 0.00 0.00; Nb 0.92 1.30 -1.87; Nb -0.92 -1.30 -1.87; Nb -1.83 1.29 -1.74; Nb 1.83 -1.29 -1.74; W 0.00 0.00 -4.12"}, "saddle of the hop": {"energy_over_the_lowest_site_eV": 0.31, "place": "a short bridge", "nearest_neighbours_A": "2 Nb at 2.43", "height_over_the_clean_slab's_outermost_atom_A": 1.92, "most_displaced_atom_of_the_slab": "Nb, by 0.10 Å", "adatom's_Bader_charge_e": -0.43, "adatom's_Hirshfeld_moment_muB": 1.07, "cell's_moment_muB": 0.5, "change_in_the_work_function_eV": -0.3, "adatom's_rough_share_of_the_motion_along_the_path": 0.96, "atoms_around_the_adatom_A": "Mo 0.00 0.00 0.00; Nb 0.48 -1.36 -1.96; Nb -0.48 1.36 -1.96; Nb 2.24 1.23 -1.85; Nb -2.24 -1.23 -1.85; Nb 3.22 -1.32 -1.88; Nb -3.22 1.32 -1.88"}}, "clean_surface": {"work_function_eV": {"r²SCAN+rVV10": 4.7, "PBEsol": 4.6, "RPBE": 4.36}, "top_layer's_d_band_centre_from_the_Fermi_level_eV": {"r²SCAN+rVV10": {"Nb": 0.77}}}, "free_atom": {"moment_muB": {"r²SCAN+rVV10": 6.0, "PBEsol": 6.0, "RPBE": 6.0}}, "run_times": ["r²SCAN+rVV10 relaxation of a bulk metal in the DFT code (1 atoms): 9 s on 8 vCPUs (AMD EPYC).", "r²SCAN+rVV10 relaxation of a clean slab (64 atoms): 534 s on 16 vCPUs (AMD EPYC).", "search for sites and paths on the learned potential PET-MAD-S v1.6.0 (65 atoms): 147 s on 8 vCPUs (Intel Xeon).", "r²SCAN+rVV10 single points that steer the search in the DFT code, 3 runs (65 atoms): 86 to 644 s each on 16 vCPUs (AMD EPYC).", "search for sites and paths on the learned potential PET-OMAD-S v1.0.0, corrected to the DFT points so far, 2 runs (65 atoms): 143 to 166 s each on 8 vCPUs (AMD EPYC).", "r²SCAN+rVV10 points that settle a minimum, and its search for lower states, in the DFT code (65 atoms): 623 s on 16 vCPUs (AMD EPYC).", "r²SCAN+rVV10 points that settle a saddle, and its search for lower states, in the DFT code (65 atoms): 6,475 s on 16 vCPUs (Intel Xeon).", "r²SCAN+rVV10 single point of a clean slab, with the search for lower states, in the DFT code (64 atoms): 1,293 s on 16 vCPUs (Intel Xeon).", "r²SCAN+rVV10 states of a free atom in the DFT code (1 atoms): 25 s on 8 vCPUs (AMD EPYC).", "r²SCAN+rVV10 single points for the adatom's vibrations in the DFT code, 2 runs (65 atoms): 400 to 988 s each on 16 vCPUs (AMD EPYC 9755, Intel Xeon).", "PBEsol relaxation of a bulk metal in the DFT code (1 atoms): 8 s on 8 vCPUs (AMD EPYC).", "PBEsol relaxation of a clean slab, 2 runs (64 atoms): 19 to 190 s each on 16 vCPUs (AMD EPYC).", "PBEsol single point of a clean slab, with the search for lower states, in the DFT code (64 atoms): 355 s on 16 vCPUs (Intel Xeon).", "PBEsol states of a free atom in the DFT code (1 atoms): 10 s on 8 vCPUs (AMD EPYC).", "PBEsol points that settle a minimum, and its search for lower states, in the DFT code (65 atoms): 289 s on 16 vCPUs (AMD EPYC).", "PBEsol points that settle a saddle, and its search for lower states, in the DFT code (65 atoms): 894 s on 16 vCPUs (Intel Xeon).", "RPBE relaxation of a bulk metal in the DFT code (1 atoms): 7 s on 8 vCPUs (AMD EPYC).", "RPBE relaxation of a clean slab, 2 runs (64 atoms): 19 to 209 s each on 16 vCPUs (AMD EPYC).", "RPBE single point of a clean slab, with the search for lower states, in the DFT code (64 atoms): 625 s on 16 vCPUs (Intel Xeon).", "RPBE states of a free atom in the DFT code (1 atoms): 9 s on 8 vCPUs (AMD EPYC).", "RPBE points that settle a minimum, and its search for lower states, in the DFT code (65 atoms): 681 s on 16 vCPUs (Intel Xeon).", "RPBE points that settle a saddle, and its search for lower states, in the DFT code (65 atoms): 871 s on 16 vCPUs (AMD EPYC)."]}